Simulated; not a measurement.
{"formula": "KF", "space_group": "Fm-3m", "property": "the band gap in LAK, TASK, mTASK or HLE17, semilocal stand-ins for a hybrid", "method": {"name": "a meta-GGA made for gaps, starting from the crystal as relaxed in r²SCAN", "program": "VASP 6.6.1", "settings": {"functional": "LAK"}, "run_in": "LAK", "in_general": "Each meta-GGA is self-consistent on the ground state's structure and magnetic order, without spin–orbit coupling. In our tests against measured gaps, mean errors for s–p semiconductors and wide-gap insulators were: TASK +0.1 and −0.5 eV, mTASK +0.4 and +0.5, LAK −0.2 and −2.4, HLE17 −0.3 and −1.7, and r²SCAN −0.6 and −2.5. All were low for oxides with empty d shells, and TASK averaged −0.7 in oxides and fluorides. VASP gives the levels, and our own scripts find the band edges. Any check in GPAW calls Libxc through a wrapper of our own for LAK and HLE17, and makes some of its PAW files afresh."}, "structure": {"cell": {"a": 5.318}, "sites": [["K", "4a", 0, 0, 0], ["F", "4b", 0.5, 0.5, 0.5]], "relaxed_in": "r²SCAN", "starting_structure": "a measured one from the Crystallography Open Database"}, "values": {"band_gap_in_LAK_in_eV": 6.6, "excess_of_the_least_direct_gap_over_the_band_gap_in_LAK_in_eV": 0}, "notes_on_the_results": {"notes": ["Band gap in LAK, by VASP, on the structure that r²SCAN gave: 6.60 eV, direct, at Γ.", "Band gap in r²SCAN itself, by our DFT code in the ground state: 6.91 eV, direct, at Γ."]}, "run_times": {"this_calculation": ["VASP, LAK ground state and band-edge search (2 atoms, 6×6×6 k-mesh): 46 s on 16 vCPUs (AMD EPYC)."]}}